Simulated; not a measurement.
{"formula": "KLuW2O8", "space_group": "C2/c", "property": "relaxed structure and ground state", "method": {"name": "r²SCAN+rVV10", "program": "dft", "spin_orbit_shift_from": {"band gap": "r²SCAN+rVV10+SOC", "formation energy": "r²SCAN+rVV10+SOC"}, "in_general": "The crystal is relaxed with density functional theory in a plane-wave PAW code, using r²SCAN+rVV10, with spin. That is r²SCAN, a meta-GGA functional, with the nonlocal rVV10 term for dispersion forces. DFT starts from a learned potential's guess (PET-MAD or PET-OMat) where that lies near the starting structure, and from the starting structure too where the guess goes far. A few collinear magnetic orders are tried wherever a moment survives, and the relaxation keeps the starting symmetry unless such an order lowers it. All this is at 0 K, for perfectly ordered crystals, without zero-point energy, spin–orbit coupling or a Hubbard U."}, "structure": {"cell": {"a": 10.542, "b": 10.196, "c": 7.45, "beta": 130.65}, "sites": [["K", "4e", 0, 0.2005, 0.25], ["Lu", "4e", 0, 0.7723, 0.25], ["W", "8f", 0.1983, 0.5, 0.2356], ["O", "8f", 0.0231, 0.39, 0.9689], ["O", "8f", 0.1227, 0.0828, 0.687], ["O", "8f", 0.1923, 0.4231, 0.4458], ["O", "8f", 0.2228, 0.1596, 0.1222]], "relaxed_in": "r²SCAN+rVV10", "starting_structure": "a measured one from the Crystallography Open Database", "before_relaxation": {"space_group": "C2/c", "cell": {"a": 10.591, "b": 10.245, "c": 7.5, "beta": 130.73}, "sites": [["K", "4e", 0, 0.201, 0.25], ["Lu", "4e", 0, 0.7718, 0.25], ["W", "8f", 0.1971, 0.4999, 0.2356], ["O", "8f", 0.0233, 0.3894, 0.9686], ["O", "8f", 0.1266, 0.083, 0.6891], ["O", "8f", 0.1901, 0.4232, 0.4421], ["O", "8f", 0.2212, 0.1588, 0.1218]]}}, "values": {"volume_Å3_per_atom": 12.66, "density_g_per_cm3": 7.76, "formation_energy_eV_per_atom": -2.805, "cohesive_energy_eV_per_atom": 6.56, "band_gap_eV": 3.97, "least_direct_gap_eV": 3.99, "formation_energy_with_spin_orbit_eV_per_atom": -2.794, "band_gap_with_spin_orbit_eV": 3.89, "magnetic_order": "none"}, "measured": ["Measured at an unlisted temperature: a = 10.591 Å, b = 10.245 Å, c = 7.500 Å and β = 130.73° (Wang et al., Crystal Growth & Design, 2005; COD 4505086). The relaxed volume is 1.5% smaller. In the measured cell, the relaxed fractional coordinates put every atom within 0.04 Å of its measured place."], "notes_on_the_results": {"notes": ["Relaxed KLuW₂O₈: space group C2/c, 24 atoms in the primitive cell, 12.66 Å³ per atom, 7.76 g/cm³", "Neighbours: K has 12 O at 2.75 to 3.32 Å [2 more O at 3.83 Å]. Lu has 8 O (6 at 2.21 to 2.28 and 2 at 2.67 Å). W has 6 O at 1.79 to 2.26 Å [WO₆ octahedron, uneven bonds, angles 73 to 104°]. O1 has 2 W at 1.96 and 2.10 Å, 1 Lu at 2.22 Å and 1 K at 2.97 Å. O2 has 1 W at 1.79 Å, 1 Lu at 2.21 Å and 2 K at 2.87 and 3.32 Å. O3 has 2 W at 1.79 and 2.26 Å (134° apart) and 2 K at 2.75 and 2.77 Å. O4 has 1 W at 1.82 Å, 2 Lu at 2.28 and 2.67 Å and 1 K at 3.08 Å. The shortest W–W distance is 3.27 Å, Lu–W 3.52 Å, K–W 3.62 Å and K–Lu 3.74 Å.", "Formation energy: −2.805 eV per atom, from bcc K (space group Im-3m), hcp Lu (space group P6_3/mmc, ferromagnetic in r²SCAN+rVV10, unlike the real metal; the moments lower it by about 25 meV per atom), bcc W (space group Im-3m) and O₂ molecules.", "Magnetism: no moments survive from a start with parallel spins.", "Band gap (r²SCAN+rVV10): 3.97 eV, indirect, from a point near k = (0.22, 0.27, −0.18) to a point near k = (0, 0.44, 0). At their nearest, the two edges' k-points lie 0.19 Å⁻¹ apart. The least direct gap is 3.99 eV, at a point near k = (0, 0.4, 0). Here k is in the reciprocal axes of the conventional cell.", "Band gap in r²SCAN+rVV10, with spin–orbit coupling: 3.89 eV, against 3.97 eV without it. With it the least direct gap is 3.91 eV.", "In r²SCAN+rVV10 the coupling raises the formation energy by 0.011 eV per atom, to −2.794."]}, "run_times": {"this_calculation": ["r²SCAN+rVV10 single point, 2 runs (24 atoms): 8 s (5×5×5 k-mesh) and 30 s (3×3×3 k-mesh, spin-polarised) on 16 vCPUs.", "r²SCAN+rVV10 single point (24 atoms, 3×3×3 k-mesh): 9 s on 4 vCPUs (AMD EPYC).", "r²SCAN+rVV10 relaxation (24 atoms, 3×3×3 k-mesh, 7 steps): 7 s on 16 vCPUs (AMD EPYC).", "r²SCAN+rVV10 single point with band energies, 3 runs (24 atoms, 32 k-points): from 5 s (bands at 15 k-points) to 9 s (bands at 77 k-points) on 16 vCPUs, summing to 20 s.", "r²SCAN+rVV10+SOC single point with band energies (24 atoms, 3×3×3 k-mesh, bands at 13 k-points): 35 s on 16 vCPUs (Intel Xeon).", "Together these used 27 vCPU-minutes."]}}